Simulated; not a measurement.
{"formula": "Tl2CuCl2F2", "space_group": "Cmce", "property": "refractive index and optical absorption", "method": {"name": "r²SCAN+rVV10 by independent particles, moved to HSE06's gap, without excitons, local fields, phonons or spin–orbit coupling", "program": "dft", "known_error": "We have no test on magnets, and in our tests on 54 other crystals with direct gaps over 1.2 eV, it missed the refractive index measured below the gap by 3% on average."}, "notes": ["The onsets share the error of HSE06's gap. In our tests on 44 magnetic insulators of 3d metals, HSE06 missed the measured gap, mostly an edge of absorption, by 0.7 eV on average, and was usually too wide.", "The remaining notes are on the crystal's structure and ground state.", "r²SCAN binds monovalent Cu in halides too weakly against divalent Cu and the metal, by 0.3 to 0.5 eV for each Cu atom in our tests against measurement. So it makes the real CuCl, CuBr and CuI unstable, and halides with less Cu too stable.", "Without a U, the gap in r²SCAN+rVV10 of a compound with moments on an open d shell can be several times too narrow.", "r²SCAN+rVV10 can choose the wrong magnetic order, or give one to a crystal that really has none."], "caution": "Some of these results are doubtful; see the notes after them.", "structure": {"cell": {"a": 14.744, "b": 6.333, "c": 6.333}, "sites": [["Tl", "8d", 0.3755, 0, 0], ["Cu", "4a", 0, 0, 0], ["Cl", "8d", 0.1566, 0, 0], ["F", "8f", 0, 0.2113, 0.2113]], "relaxed_in": "r²SCAN+rVV10", "starting_structure": "a calculated one, made by putting other elements into a structure from the Materials Project or the Crystallography Open Database and relaxing it with the learned potential PET-OMat"}, "values": {"refractive_index_at_long_wavelengths": 2.01, "electronic_permittivity": 4.06, "refractive_index_at_589_nm": 2.11, "refractive_index_at_589_nm_by_polarisation": {"along a": 2.28, "along b": 2.03, "along c": 2.03}, "birefringence_at_long_wavelengths": 0.16, "birefringence_at_589_nm": 0.252, "abbe_number": null, "onset_of_direct_absorption_at_1_per_μm_eV": 2.68, "onset_above_band_gap_eV": 0.1, "onset_of_direct_absorption_at_10_per_μm_eV": 3.13, "direct_absorption_at_589_nm_per_μm": 0, "efficiency_of_an_ideal_solar_cell_0.5_μm_thick_by_direct_absorption_percent": 8.9}, "ground_state": {"method": "r²SCAN+rVV10", "program": "dft", "energy_above_hull_meV_per_atom": 4, "magnetic_order": "antiferromagnetic"}, "notes_on_the_results": {"notes": ["Every transition is moved up by 1.37 eV, which makes the least direct gap 2.62 eV, as in HSE06. The band gap in HSE06 is 2.58 eV, and without phonons nothing is absorbed between the two.", "The transition across r²SCAN+rVV10's least direct gap is forbidden or nearly so: its Kane energy 2|p|²/m is under 0.01 eV. The first transition at that point whose mean Kane energy is 1 eV or more lies 2.19 eV higher.", "Some polarisation reaches 1 per μm at 2.65 eV, and at 2.84 eV all of them do, a spread of 0.19 eV. By axis, it is first reached at 2.65 eV along a, 2.84 eV along b and 2.84 eV along c.", "Up to 10 eV, the mean ε₂, smoothed by 0.1 eV, has peaks of 2.2 at 3.5 eV, 2.0 at 4.7 eV and 6.0 at 7.6 eV.", "The mean index rises by 0.1283 from 656 to 486 nm, for an Abbe number of 8.7, which doesn't count, since the crystal absorbs at or near those wavelengths.", "Sunlight (AM1.5G) offers 5.3 mA/cm² above the band gap of 2.58 eV, of which a film 500 nm thick on a mirror, with no reflection at its front, absorbs 4.3. With only the radiative loss of a perfect absorber with that gap, a film's efficiency would be 8.9%. That is as uncertain as the absorption near the edge.", "The shift exceeds the gap that it corrects, so the strength of the absorption near the edge is uncertain. Where that absorption is strong, the index is uncertain too, even at long wavelengths. In a magnet one shift for all transitions is crude, and those within an ion's own shell, which colour many such crystals, are missing. If p, d or f levels of Tl form a band edge, spin–orbit coupling mixes them, which can brighten a weak or forbidden transition, though not one that parity forbids, and can shrink the spread between polarisations."]}, "run_times": {"this_property": ["HSE06 single point with band energies (28 atoms, 18 k-points, bands at 8 k-points, spin-polarised): 56 s on 32 vCPUs (Intel Xeon).", "r²SCAN+rVV10 single point with independent-particle optics (28 atoms, 72 k-points, 258 bands, k·p interpolation between the k-points, spin-polarised): 2.0 min on 16 vCPUs (Intel Xeon).", "r²SCAN+rVV10 single point with independent-particle optics (28 atoms, 72 k-points, 1 k-point for the optics, 40 empty bands, spin-polarised): 59 s on 16 vCPUs (AMD EPYC).", "Together these used 78 vCPU-minutes."]}}